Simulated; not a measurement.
{"formula": "TlGdTe2", "space_group": "R-3m", "property": "lattice thermal conductivity", "of": {"temperature_K": 300}, "method": {"name": "the phonons' Boltzmann equation with three-phonon, four-phonon and isotope scattering but none by spins, and wave-like tunnelling between branches, on forces from r²SCAN+rVV10", "program": "The DFT code, phono3py 4.13 and FourPhonon 1.3, with our own scripts for the force constants", "known_error": "In our test of r²SCAN near 300 K on 44 crystals that are bonded in three dimensions, it lay typically 13% above single crystals' measured values and 50% above polycrystals', and one in ten was off by a factor of 2. None of those was a metal or a magnet, or held hydrogen."}, "notes": ["The crystal is taken as perfectly ordered, and any mixing of its elements on one kind of site, as in a solid solution, would usually lower the conductivity, and greatly if their masses differ widely.", "The conductivity is a mean over directions, for the perfect lattice as it is at 0 K, whether or not that survives to this temperature.", "The force constants were fitted to the forces in 78 randomly displaced supercells, with Born charges found by perturbation theory with PBEsol, on the crystal as relaxed in that.", "The strongest bonds set the cubic forces' share, which says little of a loosely held atom.", "The carriers' medians are weighted by the heat that each mode carries, and that of the free path needn't be the product of the other two. These medians follow whichever modes still carry the heat, so more scattering can raise them.", "Branches are counted from the lowest at each wavevector.", "The phonons' mesh has 3,969 wavevectors, and a listed mode's share of the heat is that of all its equivalent wavevectors together. The modes nearest Γ also stand for the longer waves that the mesh misses, so their shares, and those of the lowest frequencies, depend on the mesh. The four-phonon rates are sampled at random, so the lifetime and share of a mode that is scattered mostly that way can be far off.", "Tunnelling between branches is in the conductivity, and is left out of the shares of the heat and of the medians.", "The heat capacity and the diffusivity too are the vibrations' alone.", "Wavevectors q are in the reciprocal axes of the conventional cell.", "The vibrations are calculated without spin–orbit coupling, which can shift them with such heavy atoms.", "The remaining notes are on the crystal's structure and ground state.", "Without spin–orbit coupling, a narrow gap in r²SCAN+rVV10 of a compound of Sb, Te, Hg or Tl can be too wide as well as too narrow.", "With spin–orbit coupling a gap in r²SCAN+rVV10 is usually too narrow, so it needn't be nearer the real one than the gap without.", "r²SCAN+rVV10 can choose the wrong magnetic order, or give one to a crystal that really has none."], "structure": {"cell": {"a": 4.447, "c": 24.242}, "sites": [["Tl", "3a", 0, 0, 0], ["Gd", "3b", 0, 0, 0.5], ["Te", "6c", 0, 0, 0.2392]], "relaxed_in": "r²SCAN+rVV10", "starting_structure": "a calculated one from the Materials Project"}, "values": {"conductivity_W_per_m_K": 1.3, "conductivity_by_axis_W_per_m_K": {"a": 1.4, "b": 1.4, "c": 1.2}, "isotopically_pure_conductivity_W_per_m_K": 1.3, "conductivity_in_100_nm_grains_W_per_m_K": 0.99, "conductivity_by_axis_within_one_100_nm_grain_W_per_m_K": {"a": 1.1, "b": 1.1, "c": 0.79}, "frequency_below_which_heat_is_carried_in_100_nm_grains_cm-1": {"50%": 32, "90%": 118}, "percent_of_heat_by_the_lowest_three_branches_in_100_nm_grains": 68, "lattice_thermal_diffusivity_mm2_per_s": 1.1, "isochoric_heat_capacity_MJ_per_m3_K": 1.18, "heat_carriers": {"median_free_path_nm": 18, "median_speed_km_per_s": 1.4, "median_lifetime_ps": 11, "percent_of_heat_capacity_that_carries_half_the_heat": 2.0}, "frequency_below_which_heat_is_carried_cm-1": {"50%": 28, "90%": 95}, "percent_of_heat_by_frequency_cm-1": {"0 to 20": 33, "20 to 40": 41, "40 to 60": 8, "60 to 80": 8, "80 to 100": 1, "100 to 120": 2, "120 to 140": 6, "over 140": 1}, "percent_of_heat_by_branch": {"1": 35, "2": 25, "3": 16, "4": 3, "5": 6, "6": 5, "7 to 12": 11}, "modes_that_carry_the_most_heat": [{"branch": 1, "at": "q = (0, 1/21, 1/3)", "equivalent_wavevectors": 6, "frequency_cm-1": 9, "speed_km_per_s": 1.6, "lifetime_ps": 240, "percent_of_heat": 3.3}, {"branch": 3, "at": "q = (1/21, 0, 0)", "equivalent_wavevectors": 6, "frequency_cm-1": 12, "speed_km_per_s": 3.2, "lifetime_ps": 52, "percent_of_heat": 3.1}, {"branch": 2, "at": "q = (1/21, 0, 1/3)", "equivalent_wavevectors": 6, "frequency_cm-1": 9, "speed_km_per_s": 1.8, "lifetime_ps": 160, "percent_of_heat": 2.8}, {"branch": 3, "at": "q = (0, 0, 1/3)", "equivalent_wavevectors": 2, "frequency_cm-1": 13, "speed_km_per_s": 2.7, "lifetime_ps": 120, "percent_of_heat": 2.3}, {"branch": 1, "at": "q = (1/21, 0, 0)", "equivalent_wavevectors": 6, "frequency_cm-1": 7, "speed_km_per_s": 2.0, "lifetime_ps": 82, "percent_of_heat": 1.9}, {"branch": 1, "at": "q = (1/21, 0, 1/3)", "equivalent_wavevectors": 6, "frequency_cm-1": 8, "speed_km_per_s": 1.4, "lifetime_ps": 150, "percent_of_heat": 1.8}, {"branch": 1, "at": "q = (1/21, 1/21, 0)", "equivalent_wavevectors": 6, "frequency_cm-1": 9, "speed_km_per_s": 1.2, "lifetime_ps": 230, "percent_of_heat": 1.7}, {"branch": 2, "at": "q = (1/21, 0, 0)", "equivalent_wavevectors": 6, "frequency_cm-1": 7, "speed_km_per_s": 2.1, "lifetime_ps": 57, "percent_of_heat": 1.6}], "heat_capacity_weighted_anharmonic_linewidth_percent_of_frequency": 3.2, "cubic_forces_at_classical_thermal_displacements_percent_of_harmonic": 22, "four_phonon_percent_of_heat_carrying_phonons_scattering": 17, "tunnelling_percent_of_conductivity": 5}, "measured": ["Measured: thermal conductivity 0.5 W/(m K) (298 K, approximate value).", "Measured: thermal conductivity 0.3 W/(m K) (α-NaFeO2 type, lattice part).", "Measured: thermal conductivity 0.5 W/(m K) (298 K)."], "ground_state": {"method": "r²SCAN+rVV10", "program": "dft", "energy_above_hull_meV_per_atom": 0, "magnetic_order": "antiferromagnetic"}, "notes_on_the_results": {"notes": ["The forces are those of the antiferromagnetic state that was calculated, at 0 K. Its spins then have less symmetry than the crystal, so the fit averages the force constants over their domains, and misses the harmonic forces by 1.5%. Heat that the spins carry is left out, and so is their scattering of phonons. That scattering would lower the lattice's part, above all where the spins are disordered. In our test at 300 K, MnF₂, MnO and MnTe, and NiO and Fe₂O₃ with a U, came out at 0.7 to 1.4 times their measured conductivities, but Cr₂O₃ at 3.4 times.", "The conductivity would be 22% higher without four-phonon scattering, and 1% lower in the relaxation-time approximation.", "Our own correction for the longest sound waves, which phono3py's mesh samples poorly, gives 8% of the conductivity.", "The grains' walls are taken to scatter every phonon. The conductivity in grains includes 0.07 W/(m K) of tunnelling, which was calculated again with the walls' scattering added to the modes' widths. The values by axis within one grain include tunnelling.", "Tunnelling isn't calculated again for the mean values without four-phonon scattering and with one isotope of each element, but is held at 0.07 W/(m K).", "By the fitted force constants, the lowest optical mode at Γ is 44 cm⁻¹, moving the atoms mostly perpendicular to c, with 66% of its kinetic energy on Tl, 18% on Gd and 16% on Te; and the lowest mode of the waves that double the cell, at q = (0, 1/2, 1), is 32 cm⁻¹, with 67% of its kinetic energy on Tl, 20% on Te and 13% on Gd. Under 40 cm⁻¹ the fit can be off by tens of cm⁻¹, and can hide a weak instability. A mode can be low because its atoms are heavy, so these shares needn't show which atom is held most loosely.", "A separate calculation of its harmonic spectrum, by frozen waves, found no imaginary mode at its own wavevectors."]}, "run_times": {"this_property": ["Drawing of randomly displaced supercells: 1 s on 4 vCPUs (AMD EPYC).", "r²SCAN+rVV10 single point, 82 runs (spin-polarised): from 13 s (24 atoms, 2×2×2 k-mesh) to 85 s (40 atoms, 18 k-points) on 16 vCPUs (AMD EPYC), summing to 39 min.", "PBEsol single point, 2 runs (8 atoms, spin-polarised): 10 s (36 k-points) and 28 s (192 k-points) on 4 vCPUs (AMD EPYC).", "PBEsol relaxation, 2 runs (8 atoms, spin-polarised): 14 s (80 k-points, 6 steps) and 16 s (162 k-points, 4 steps) on 16 vCPUs (AMD EPYC).", "PBEsol single point with band energies (8 atoms, 162 k-points, bands at 142 k-points, spin-polarised): 17 s on 16 vCPUs (AMD EPYC).", "PBEsol single point with band energies (8 atoms, 162 k-points, bands at 21 k-points, spin-polarised): 30 s on 4 vCPUs (AMD EPYC).", "PBEsol DFPT permittivity and Born charges with their ground state (8 atoms, 162 k-points, 576-point k-mesh for the field's response in a reduced basis, spin-polarised): 7.8 min on 16 vCPUs (AMD EPYC).", "phono3py and FourPhonon, phonon Boltzmann transport with three-phonon scattering and randomly sampled four-phonon processes, after a fit of force constants to given forces (4 atoms, 3,969 three-phonon q-points): 3.2 min on 16 vCPUs (AMD EPYC).", "Together these used 14 vCPU-hours."]}}